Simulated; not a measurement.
{"title": "A matched pair for the selective deposition of Mo: MoO₂(acac)₂, with aniline as the inhibitor, on Mo(110) and on Si₃N₄", "precursor": "MoO₂(acac)₂ [bis(acetylacetonato)dioxomolybdenum]", "inhibitor": "aniline", "co-reactant": "H₂ [hydrogen]", "series": ["Selective deposition: each precursor, after aniline, on two surfaces. The first is bare Mo(110), and the second is amorphous Si₃N₄ with 4.3 NH₂ and 4.3 NH per nm²", "Selective deposition: MoO₂(acac)₂ [bis(acetylacetonato)dioxomolybdenum], after each inhibitor, on two surfaces. The first is bare Mo(110), and the second is amorphous Si₃N₄ with 4.3 NH₂ and 4.3 NH per nm²"], "method": "Plane-wave PAW DFT, on periodic slabs. Learned potentials quenched any glass and proposed the poses and paths, and r²SCAN+rVV10 refined the lowest, so it gives the structures, bond lengths and charges. The other functionals' energies are single points on those structures, with hybrids only where the slab has a gap. A lower pose or path may exist, and only a few sorts of first reaction were searched. On a layer those were up to three sorts at what is left of the surface, and one attack on the inhibitor.", "known_errors": "Such calculations failed our test of whether they predict a measured selectivity. A kinetic rule, which we fixed beforehand, turned their energies into a call of growth on one surface, on the other, or with no selectivity. It was right for 22 of 50 published cases (44%), where always saying “no selectivity” is right for 25. Of the 25 selective cases it got 6 and had 3 backwards, and it called 9 of the other 25 selective. Where all the functionals agreed it was right for 19 of 38. On 24 further cases it got 11, as does that same guess. This tests the slabs, the energies and that rule together, and says nothing of any one energy's accuracy. The simpler comparisons of rates that are given here weren't tested themselves, and neither they nor the methods' agreement should be read as a forecast of whether or where a film grows. Each surface is one small, ideal patch, which is taken to stay as it is. A rate is that of the most reactive site that was found, however scarce, so a face with few such sites can seem as reactive as one with many. Steps, grain boundaries, dirt, later reactions, the precursor's decomposition in the gas and the growth of nuclei are left out, so a ratio of first steps' rates isn't a film's selectivity. This method's transition states missed our check against measurements: r²SCAN+rVV10 put 18 of 19, mostly of small molecules on silicon and metals, lower against the gas than experiments do, and was off by 0.38 eV on average (76% of their mean size, or 3.7 decades in a rate at 250 °C), and rev-vdW-DF2 by 0.30 eV (59%). A second check judged r²SCAN+rVV10's mean errors by pass marks that we fixed beforehand. Its measurements are mostly of small molecules, and its desorptions mostly of weakly bound ones, near 200 K. The 55 free-energy barriers to desorption from metals were 22% off, mostly too high, which passes, but is no better than guessing one value for all (rev-vdW-DF2 was 30% off, mostly too low, and misses). Without Au and Ag r²SCAN+rVV10's error is 32%, which would miss. The 31 on bare oxides and graphite were 18% off, which passes (rev-vdW-DF2 was 29% off, and misses). The 20 prefactors of desorption were 1.5 decades off, mostly too high, which only just passes, but is no better than guessing one value for all. The 16 free-energy barriers to a first reaction on metals were 26% off, mostly too low, which misses (rev-vdW-DF2 was 26% off, mostly too low, and misses). The 14 free-energy barriers to a layer's decomposition on metals were 51% off, mostly too high, which misses, and is no better than guessing one value for all (rev-vdW-DF2 was 50% off, and misses). The worst was four times too high, in a perfect layer that left its fragments no free site, and 3 more layers gave no value. The 10 chances that a precursor reacts at a collision were 4.2 decades off, too high in 8, which misses, and is no better than guessing one value for all (rev-vdW-DF2 was 4.0 decades off, too high in 8, and misses). About half of those references are our estimates from the dose that saturates a face, whereas the calculation is for its best site. The 12 chances that H₂ or CH₄ reacts at a collision with a metal were 1.6 decades off, too high in 12, which passes (rev-vdW-DF2 was 1.0 decades off, too high in 10, and passes). The 43 full layers' densities were 27% off, which misses. On metals the outcome was right for 42 of 43 molecules that react on heating, and 18 of 27 that leave whole, which misses. Another 5 of its slowest cases hadn't ended. No rate was checked for a precursor of Mo, Ru or Hf, on a native oxide, or for any precursor on a layer. The Si₃N₄ slab isn't in its lowest form. The values here count from the slab as it was prepared, unless they say otherwise.", "definitions": "Energies are electronic ones, in eV, with no zero-point term. A binding energy, a top and a reaction energy count from the surface and the molecule apart, and are negative where they lie lower. A reaction's top is its highest saddle, or what stands in for one, and its products may lie higher still. Its barrier is that top above the whole molecule's bound state, as it's given. No barrier was searched between that state and the gas or a path's start, so the desorption barrier is taken as the binding's size. A reaction's values are those of the site where its path was followed, and its product may lie lower at another. A table of the fastest reaction's rates takes each method's own fastest at each temperature. But on a layer each reaction's way in from the gas was followed too, and gives the top where it's the harder step. A layer's loss counts from the intact layer, with any co-reactant apart. It's that of one of the better-held molecules, so a weaker one may go sooner, and the last ones later. A method that has no value for it is given r²SCAN+rVV10's in the fates. Those and the uptakes are a freshly dosed layer's, before any co-reactant. A star marks what is bound to the surface, and ·H a molecule or ligand that has taken up a hydrogen.", "rates": {"about": "Rates are by transition-state theory, from each named method's energies on r²SCAN+rVV10's structures, with a value for each temperature. The spread is the range of the methods' logarithms. rev-vdW-DF2 and optB88-vdW are close kin, so their agreement shows little. Gases are ideal, with their translation, rigid rotation, symmetry number and spin. Calculated vibrations are r²SCAN+rVV10's harmonic ones, of the whole molecule and of the surface's light atoms that it engages. A small imaginary one counts as real, and any under 50 cm⁻¹ is raised to that. Estimated vibrations come from a rule of ours, which turns a gas's rigid motions into soft vibrations and is fitted to calculated ones, so their prefactors are only typical ones. On 919 calculated states, most of them outside that fit, it misses the free energy's thermal part by 12% on average (about 13-fold in a rate at 280 °C), and by far more with bulky ligands, so it's shifted to match a like calculated state where there is one. For a bulky precursor that is bonded or reacting on an insulator's layer, that shift instead comes from fits of ours to how tightly its structure is held, made on about 4,000 calculated states. With each face left out in turn, they miss those states' thermal part by 5% on average (about threefold in a rate at 250 °C). They're less sure in the most crowded states, and at a top that is no saddle. On a conductor's layer the same fits are used, and are less sure, since they were made on insulators. They're corrected there by half of their mean miss on the clean face, for that precursor or else for others. Every site is taken to cover 0.2 nm², to match the calculated one, to ignore its neighbours and to trap each molecule that strikes it while it's empty. Desorption follows from that by detailed balance. “At once” marks a constant over kT/h, about 10¹³ s⁻¹, where this theory fails and no spread is given. A reaction's rate is how fast an unreacted site is converted for good, if that were its only reaction. A product can fall back until its by-product leaves, or until a further step uses it up, which is assumed to take a second. Only the time that a site spends unreacted is counted, so a rate can exceed that step's. A layer's group that leaves as a molecule counts as lost only once it's in the gas. An H atom that splits off an arriving molecule on a metal is assumed not to return. The rate includes the wait for a molecule, so it can't exceed the collisions, and methods that all reach that limit may still differ on the barrier. Tunnelling, other conformers and a weakly bound molecule's free gliding are left out, so the spread isn't the whole error. These are single steps on an ideal face, and not rates of growth.", "celsius": [150, 250, 350], "pressures_Pa": {"precursor": 10, "inhibitor": 100, "co-reactant": 100}}, "surfaces": {"Mo(110)": {"is": "bare Mo(110)", "work_function_eV": {"r²SCAN+rVV10": 4.75}}, "Si₃N₄": {"is": "amorphous Si₃N₄ with 4.3 NH₂ and 4.3 NH per nm²", "note": "This is one patch of 1.2 nm² of one glass, whose sites differ from each other and from other patches'. Its top has tetrahedra that share an edge, which may be unusually reactive.", "slab's_band_edges_from_the_vacuum_eV": {"r²SCAN+rVV10": {"highest_filled": -4.53, "lowest_empty": -0.76}, "HSE06-D3(BJ)": {"highest_filled": -5.15, "lowest_empty": -0.75}}}}, "precursor_on_the_clean_surfaces": {"Mo(110)": {"cell": "1.54 nm², 88 atoms before the gas, 3×3 k-points and 540 eV", "doubts": ["Some of these results are doubtful; see the notes after them."], "whole_molecule": {"held_by": "3 bonds between its Mo and the face's Mo, 7 bonds between its O and the face's Mo and 4 bonds between its C and the face's Mo", "shortest_distances_Å": {"its Mo to the face's Mo": 2.65, "its O to the face's Mo": 2.0, "its C to the face's Mo": 2.25}, "its_most_stretched_bond": "Mo–O, by 22%", "bader_charge_of_the_bound_molecule_e": -2.66, "binding_energy_eV": {"r²SCAN+rVV10": -6.31, "rev-vdW-DF2": -5.73, "optB88-vdW": -5.69, "spread": "0.62 eV (10%)"}, "vibrations": "calculated", "desorption": {"log10_prefactor_per_second_at_250_C": 22.5, "log10_rate_constant_per_second": {"r²SCAN+rVV10": [-52.9, -38.5, -28.7], "rev-vdW-DF2": [-46.1, -32.9, -24.1], "optB88-vdW": [-45.5, -32.5, -23.7], "spread": [7.4, 6.0, 5.0]}}}, "fastest_reaction_by_r²SCAN+rVV10_at_250_C": {"equation": "MoO₂(acac)₂ → C₁₀H₁₃MoO₆* + H*, by C–H scission", "doubts": ["Some of these results are doubtful; see the notes after them."], "sort": "scission of one of its C–H bonds", "lengths_at_its_top_Å": {"C–H, parting": 1.47}, "bader_charge_of_the_gas's_atoms_at_its_end_e": -3.12, "reaction_energy_eV": {"r²SCAN+rVV10": -7.45, "rev-vdW-DF2": -6.67, "optB88-vdW": -6.62, "spread": "0.83 eV (11%)"}, "vibrations": "calculated", "notes_on_the_results": {"doubts": ["Its reaction energy is that of a lower form of the product, to which no way was calculated."]}}, "other_reactions": [{"equation": "MoO₂(acac)₂ → MoO(acac)₂* + O*", "doubts": ["Some of these results are doubtful; see the notes after them."], "r²SCAN+rVV10": {"reaction_energy_eV": -7.48}, "notes_on_the_results": {"doubts": ["Another proposed path, which might be lower, came to nothing in DFT.", "Its top has no imaginary vibration among the atoms that were moved, so it's very flat, or needs more of the face to move.", "One of its bonds parts where no saddle was located, so its saddle is that of another stage.", "In its product's settled form a further bond (Mo–O) is 33% longer than in the gas, and so has all but parted.", "Its reaction energy is that of a lower form of the product, to which no way was calculated."]}}], "notes_on_the_results": {"doubts": ["The bound molecule has a bond far longer than in the gas (Mo–O, by 22%), so it's only loosely called whole.", "One of its paths starts from a minimum at about -6.7 eV in r²SCAN+rVV10, which lies below the bound molecule but wasn't counted as whole. A molecule that settles there is held more firmly, and may face higher barriers, than is given."]}}, "Si₃N₄": {"cell": "2.33 nm², 210 atoms before the gas, 1×1 k-points and 540 eV", "doubts": ["Some of these results are doubtful; see the notes after them."], "whole_molecule": {"held_by": "1 hydrogen bond between its O and the face's H", "shortest_distances_Å": {"its O to the face's H": 2.16}, "bader_charge_of_the_bound_molecule_e": -0.04, "binding_energy_eV": {"r²SCAN+rVV10": -1.21, "rev-vdW-DF2": -1.01, "optB88-vdW": -1.36, "HSE06-D3(BJ)": -1.36, "spread": "0.35 eV (29%)"}, "vibrations": "calculated", "desorption": {"log10_prefactor_per_second_at_250_C": 19.5, "log10_rate_constant_per_second": {"r²SCAN+rVV10": [6.3, 8.9, 10.6], "rev-vdW-DF2": [8.6, 10.7, 12.1], "optB88-vdW": [4.5, 7.4, 9.3], "HSE06-D3(BJ)": [4.5, 7.4, 9.3], "spread": [4.1, 3.3, 2.8]}}}, "fastest_reaction_by_r²SCAN+rVV10_at_250_C": {"equation": "N–H* + MoO₂(acac)₂ → N–MoO₂(acac)* + Hacac", "doubts": ["Some of these results are doubtful; see the notes after them."], "sort": "exchange of its acac with the face's N–H", "lengths_at_its_top_Å": {"N–H, parting": 1.5, "H–O, forming": 1.1, "Mo–N, forming": 2.06}, "reaction_energy_with_the_by_product_in_the_gas_eV": {"r²SCAN+rVV10": -0.03, "rev-vdW-DF2": -0.05, "optB88-vdW": -0.16, "HSE06-D3(BJ)": -0.38, "ωB97M-V": -0.02, "spread": "0.36 eV"}, "the_same_with_the_product_settled_to_a_lower_form_which_the_rates_do_not_use_eV": {"r²SCAN+rVV10": -0.21, "rev-vdW-DF2": -0.21, "optB88-vdW": -0.33, "HSE06-D3(BJ)": -0.59, "ωB97M-V": -0.25, "spread": "0.38 eV (181%)"}, "desorption_barrier_of_the_by_product_eV": {"r²SCAN+rVV10": 0.81, "rev-vdW-DF2": 0.62, "optB88-vdW": 0.84, "HSE06-D3(BJ)": 0.69, "ωB97M-V": 0.86, "spread": "0.24 eV (30%)"}, "vibrations": "calculated", "log10_prefactor_per_second_at_250_C": 12.6, "notes_on_the_results": {"doubts": ["Another proposed path, which might be lower, came to nothing in DFT."]}}, "other_reactions": [{"equation": "N–H* + MoO₂(acac)₂ → N–MoO(OH)(acac)₂*", "doubts": ["Some of these results are doubtful; see the notes after them."], "r²SCAN+rVV10": {"reaction_energy_eV": -0.7}, "notes_on_the_results": {"doubts": ["At 250 °C its product mostly falls back.", "Its reaction energy is that of a lower form of the product, to which no way was calculated."]}}], "notes_on_the_results": {"doubts": ["D3's coefficients for Mo switch near these structures, by a step of about 0.13 eV for each such atom, so HSE06-D3(BJ)'s values are less sure."]}}}, "inhibitor_on_the_clean_surfaces": {"Mo(110)": {"whole_molecule": {"held_by": "10 bonds between its C and the face's Mo and 1 bond between its N and the face's Mo", "shortest_distances_Å": {"its C to the face's Mo": 2.2, "its N to the face's Mo": 2.3}, "its_most_stretched_bond": "C–C, by 5%", "bader_charge_of_the_bound_molecule_e": -0.97, "binding_energy_eV": {"r²SCAN+rVV10": -3.47, "rev-vdW-DF2": -3.16, "optB88-vdW": -2.94, "spread": "0.53 eV (15%)"}, "vibrations": "calculated", "desorption": {"log10_prefactor_per_second_at_250_C": 19.2, "log10_rate_constant_per_second": {"r²SCAN+rVV10": [-22.3, -14.3, -9.0], "rev-vdW-DF2": [-18.6, -11.3, -6.4], "optB88-vdW": [-16.0, -9.2, -4.7], "spread": [6.3, 5.1, 4.3]}}}, "fastest_reaction_by_r²SCAN+rVV10_at_250_C": {"equation": "aniline → NHPh* + H*, by N–H scission", "doubts": ["Some of these results are doubtful; see the notes after them."], "sort": "scission of its N–H bond", "lengths_at_its_top_Å": {"N–H, parting": 1.4}, "bader_charge_of_the_gas's_atoms_at_its_end_e": -1.69, "vibrations": "calculated", "log10_prefactor_per_second_at_250_C": 13.4, "notes_on_the_results": {"doubts": ["By r²SCAN+rVV10 at 250 °C its H could return within a second, so its rate holds only if that H is carried off.", "Its reaction energy is that of a lower form of the product, to which no way was calculated."]}}, "other_reactions": [{"equation": "aniline → C₆H₆N* + H*, by C–H scission"}]}, "Si₃N₄": {"cell": "1.16 nm², 105 atoms before the gas, 1×1 k-points and 510 eV", "whole_molecule": {"held_by": "1 hydrogen bond between its H and the face's N", "shortest_distances_Å": {"its H to the face's N": 2.11}, "bader_charge_of_the_bound_molecule_e": -0.02, "binding_energy_eV": {"r²SCAN+rVV10": -0.89, "rev-vdW-DF2": -0.82, "optB88-vdW": -0.97, "HSE06-D3(BJ)": -0.98, "ωB97M-V": -0.91, "spread": "0.16 eV (18%)"}, "vibrations": "calculated", "desorption": {"log10_prefactor_per_second_at_250_C": 17.1, "log10_rate_constant_per_second": {"r²SCAN+rVV10": [7.8, 9.6, 10.8], "rev-vdW-DF2": [8.7, 10.3, 11.4], "optB88-vdW": [6.8, 8.8, 10.1], "HSE06-D3(BJ)": [6.8, 8.8, 10.1], "ωB97M-V": [7.6, 9.4, 10.7], "spread": [1.9, 1.5, 1.3]}}}, "fastest_reaction_by_r²SCAN+rVV10_at_250_C": {"equation": "aniline → NHPh* + H*, by N–H scission, opening one of the face's Si–N bonds", "sort": "scission of its N–H bond", "lengths_at_its_top_Å": {"N–H, parting": 1.36, "N–Si, parting": 1.89, "H–N, forming": 1.26, "N–Si, forming": 2.05}, "bader_charge_of_the_gas's_atoms_at_its_end_e": -0.46, "vibrations": "calculated", "log10_prefactor_per_second_at_250_C": 11.9}, "other_reactions": [{"equation": "NH₂* + aniline → NHPh* + NH₃", "r²SCAN+rVV10": {"reaction_energy_with_the_by_product_in_the_gas_eV": -0.27}}]}}, "inhibitor_layers": {"Mo(110)": {"form": "a layer of C₆H₆N from aniline, held by N–Mo and C–Mo bonds (aniline → C₆H₆N* + ½ H₂)", "molecules_in_the_cell": 4, "molecules_per_nm2": 2.6, "height_Å": 2.8, "bonds_to_the_face": {"N–Mo": {"for_each_molecule": 2.2, "mean_Å": 2.29}, "C–Mo": {"for_each_molecule": 9.5, "mean_Å": 2.43}}, "share_of_the_face_hidden_from_above": 0.93, "widest_opening_from_above_Å": 1.1, "widest_opening_with_one_missing_Å": 4.7, "energy_of_adding_the_first_eV": {"r²SCAN+rVV10": -3.3, "rev-vdW-DF2": -3.06, "optB88-vdW": -2.84, "spread": "0.46 eV (14%)"}, "loss_by_H₂": {"equation": "C₆H₆N* + H₂ → aniline + H*", "doubts": ["Some of these results are doubtful; see the notes after them."], "note": "In r²SCAN+rVV10 its top is crossed far faster than this, and the rate is set by the escape of what leaves.", "reaction_energy_with_the_by_product_adsorbed_eV": {"r²SCAN+rVV10": -0.27, "rev-vdW-DF2": -0.11, "optB88-vdW": -0.04, "spread": "0.23 eV (85%)"}, "reaction_energy_with_the_by_product_in_the_gas_eV": {"r²SCAN+rVV10": 2.42, "rev-vdW-DF2": 2.2, "optB88-vdW": 2.02, "spread": "0.40 eV (17%)"}, "the_same_with_the_product_settled_to_a_lower_form_which_the_rates_do_not_use_eV": {"r²SCAN+rVV10": 2.03, "rev-vdW-DF2": 1.83, "optB88-vdW": 1.66, "spread": "0.37 eV (18%)"}, "vibrations": "calculated", "notes_on_the_results": {"doubts": ["A stretch of its way has no located saddle, and a higher one may lie there.", "One of its bonds parts where no saddle was located, so its saddle is that of another stage.", "The layer is crowded, in that its weakest molecule gains 0.5 eV less than a lone one in r²SCAN+rVV10. Any one molecule's loss can relieve that, so a fast loss may only thin the layer."]}}}, "Si₃N₄": {"no_layer": "No layer was built, since by r²SCAN+rVV10 the whole molecule leaves within a second even at 100 °C, and no reaction that was found would leave a lasting product within an hour at 1 kPa and up to 400 °C."}}, "precursor_on_a_full_layer": {"Mo(110)": {"cell": "1.54 nm², with 140 atoms in the slab and its layer, 2×2 k-points and a cutoff of 540 eV", "not_searched": ["The products of an attack at the inhibitor's own N–H didn't keep their bonds as DFT relaxed them."], "whole_molecule": {"held_by": "hydrogen bonding of its O to an inhibitor's H", "shortest_distances_Å": {"its O to an inhibitor's H": 2.05}, "height_of_its_Mo_above_the_undisturbed_layer's_highest_heavy_atom_Å": 3.0, "bader_charge_of_the_bound_molecule_e": -0.35, "binding_energy_eV": {"r²SCAN+rVV10": -1.18, "rev-vdW-DF2": -1.03, "optB88-vdW": -1.34, "spread": "0.31 eV (26%)"}, "vibrations": "estimated", "desorption": {"log10_prefactor_per_second_at_250_C": 18.6, "log10_rate_constant_per_second": {"r²SCAN+rVV10": [5.8, 8.3, 9.9], "rev-vdW-DF2": [7.7, 9.8, 11.2], "optB88-vdW": [3.9, 6.8, 8.6], "spread": [3.8, 3.0, 2.6]}}}, "other_reactions": [{"equation": "MoO₂(acac)₂ → C₁₀H₁₃MoO₆* + H*, by C–H scission", "doubts": ["Some of these results are doubtful; see the notes after them."], "r²SCAN+rVV10": {"reaction_energy_eV": -1.06}, "notes_on_the_results": {"doubts": ["Its product has a MoC₁₀H₁₃O₆ with no bond to the face or the layer. Whether that would stay wasn't calculated."]}}]}}, "precursor_on_a_layer_with_one_molecule_missing": {"Mo(110)": {"cell": "1.54 nm², with 127 atoms in the slab and its layer, 2×2 k-points and a cutoff of 540 eV", "not_searched": ["No further reaction was searched, since in the learned potential the precursor reacts freely with the face itself."], "whole_molecule": {"held_by": "bonding of its Mo to the face's Mo, bonding of its O to the face's Mo and hydrogen bonding of its O to an inhibitor's H", "shortest_distances_Å": {"its Mo to the face's Mo": 2.62}, "height_of_its_Mo_above_the_undisturbed_layer's_highest_heavy_atom_Å": -0.2, "bader_charge_of_the_bound_molecule_e": -2.41, "binding_energy_eV": {"r²SCAN+rVV10": -5.44, "rev-vdW-DF2": -4.85, "optB88-vdW": -5.1, "spread": "0.59 eV (11%)"}, "vibrations": "estimated", "desorption": {"log10_prefactor_per_second_at_250_C": 22.4, "log10_rate_constant_per_second": {"r²SCAN+rVV10": [-41.9, -29.6, -21.3], "rev-vdW-DF2": [-34.8, -23.9, -16.5], "optB88-vdW": [-37.8, -26.3, -18.5], "spread": [7.1, 5.7, 4.8]}}}, "fastest_reaction_by_r²SCAN+rVV10_at_250_C": {"equation": "MoO₂(acac)₂ → C₁₀H₁₃MoO₆* + H*, by C–H scission", "doubts": ["Some of these results are doubtful; see the notes after them."], "sort": "scission of one of its C–H bonds", "lengths_at_its_top_Å": {"C–H, parting": 1.61}, "reaction_energy_eV": {"r²SCAN+rVV10": -5.39, "rev-vdW-DF2": -4.53, "optB88-vdW": -4.74, "spread": "0.86 eV (16%)"}, "vibrations": "estimated", "log10_prefactor_per_second_at_250_C": 13.1, "notes_on_the_results": {"doubts": ["By r²SCAN+rVV10 at 250 °C its H could return within a second, so its rate holds only if that H is carried off."]}}}}, "comparison": {"about": "These are calculated steps on ideal slabs, and no forecast of whether or where a film grows, even where the methods agree. A rule that we built on such steps called 22 of 50 published cases of selective deposition rightly (44%), where always saying “no selectivity” gets 25. What follows comes from the same states as the rates above. The precursor's uptake is how often an empty site gains it for at least a second. Where the bound molecule stays that long, every collision is assumed to count, less any that a calculated saddle before that state turns back. Otherwise it's the collisions times the chance of its likeliest reaction that leaves its central atom there. It has a range where a product can fall back or carry that atom off, or where the whole molecule, if it ignored its neighbours, would fill most sites but leaves within a second, as the further step that uses that state up takes a second or no time. Where r²SCAN+rVV10 has a by-product leave within that second, its calculated exit is the further step, and gives no range. By our own criterion the inhibitor stays where a lone molecule takes the layer's form within 100 s at 100 Pa, and then can't return to the gas within a second. A form that loses an H to a metal, or an acidic one to a bare metallic nitride's N or a metal's adsorbed O (whose hop to the metal is assumed), stays instead unless it's over 0.2 eV uphill in free energy, with that H adsorbed or gone as H₂ at 0.1 Pa, and always where we lack the H's energy. The layer is then taken to be complete, unless heat removes one of its molecules, or takes one over the top of a scission on a metal (other than a β hydrogen's), within a second, which may only thin it, and the precursor then has no rate. Nor has it where a form that wouldn't last crosses such a top, or loses one of two fragments other than H, sooner than it returns to the gas. Otherwise, where no form stays the surface is taken to be clean, though a few molecules may still break there, and where only another form does, whose layer wasn't calculated, the precursor has no rate. A layer is full by our own cut-off on what a further molecule gains, and a missing molecule's site is as it was before the inhibitor came. Further bonds, cross-links and reactions of a molecule's leftover ligands are left out, and only a few sorts of loss were searched. A form that has given off a by-product is assumed not to return, though on a hydroxylated oxide it might, by taking a neighbouring OH's proton.", "the_inhibitor's_fate": {"Mo(110)": {"note": "These leave out its decomposition, which has no calculated rate.", "r²SCAN+rVV10": ["stays unless it decomposes", "stays unless it decomposes", "stays unless it decomposes"], "rev-vdW-DF2": ["stays unless it decomposes", "stays unless it decomposes", "stays unless it decomposes"], "optB88-vdW": ["stays unless it decomposes", "stays unless it decomposes", "stays unless it decomposes"]}, "Si₃N₄": {"r²SCAN+rVV10": ["reacts too slowly to stay", "reacts too slowly to stay", "reacts too slowly to stay"], "rev-vdW-DF2": ["reacts too slowly to stay", "reacts too slowly to stay", "reacts too slowly to stay"], "optB88-vdW": ["reacts too slowly to stay", "reacts too slowly to stay", "reacts too slowly to stay"], "HSE06-D3(BJ)": ["reacts too slowly to stay", "reacts too slowly to stay", "reacts too slowly to stay"], "ωB97M-V": ["reacts too slowly to stay", "reacts too slowly to stay", "reacts too slowly to stay"]}}, "log10_of_the_precursor's_uptake_on_Mo(110)_over_that_on_Si₃N₄": {"without the inhibitor": {"r²SCAN+rVV10": [1.2, 2.2, 3.0], "rev-vdW-DF2": [3.0, 3.8, 4.2], "optB88-vdW": [0.1, 0.8, 1.7], "spread": [2.9, 3.0, 2.5]}}, "at_250_C": {"the inhibitor": "By r²SCAN+rVV10, on Mo(110) the inhibitor stays unless it decomposes, and on Si₃N₄ it reacts too slowly to stay. On Mo(110) no rate is given for the layer's loss by heat. The film's own surface is like Mo(110), so in this model further doses of the inhibitor would fare on the film as they do there.", "without the inhibitor": "By r²SCAN+rVV10, on Mo(110) the precursor binds by 6.3 eV and stays, and is assumed to be taken up at every collision, which is an upper limit, as any barrier on its way in is left out. On Mo(110) its bound state already has a bond far longer than in the gas, and so is partly reacted. On Si₃N₄ the precursor is taken up by reacting (N–H* + MoO₂(acac)₂ → N–MoO₂(acac)* + Hacac), at about 10^2 s⁻¹. On Si₃N₄ that reaction may have an easier way than the one that is given, so the rate may be too low. Its calculated uptake is at least tenfold faster on Mo(110) by r²SCAN+rVV10 and rev-vdW-DF2, but within tenfold on the two by optB88-vdW. It's over 1 s⁻¹ on both by all 3 methods."}}, "run_times": {"about": "Measured hours of all the calculations that this pair draws on, most of which other records share. A card is a GPU.", "programs": ["dft", "dft", "PET-MAD-S 1.6.0", "dft-python", "simple-dftd3 1.7"], "r²SCAN+rVV10": {"core_hours": 1828.78, "card_hours": 0.94}, "rev-vdW-DF2": {"core_hours": 217.07}, "optB88-vdW": {"core_hours": 200.61}, "HSE06-D3(BJ)": {"core_hours": 38.88, "card_hours": 0.05}, "ωB97M-V": {"core_hours": 241.35, "card_hours": 0.1}, "searches, and other runs": {"core_hours": 685.66, "card_hours": 0.32}}}